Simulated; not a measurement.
{"formula": "Zr2Ni3Si4", "space_group": "Cmce", "property": "relaxed structure and formation energy", "method": {"name": "r²SCAN", "program": "dft", "known_error": "On alloys and other crystals with few anions or none in our tests, it missed measured formation enthalpies by 0.05 eV per atom and volumes by 1.5% on average. Its competing phases and elements may have used one too. Put on one zero, their energies agreed within 0.13 meV per atom in nine of ten, but about one magnetic run in fifty ended in another state."}, "notes": ["A learned potential took the relaxation's first steps, and DFT finished it. No distortion of lower symmetry was looked for, except any that an order of spins or orbitals brings, so the crystal may be unstable against one.", "The hull is built from a list of measured and predicted phases of these elements, in the same method. Most of those were relaxed by a learned potential and then loosely by DFT, which in a few left the potential's cell as it was.", "In our tests the cohesive energies of 22 transition metals missed by 0.4 eV per atom on average, and a compound carries its elements' errors in proportion.", "The states at the Fermi level are averaged over about 0.1 eV.", "A label such as Ni1 counts that element's sites, in the structure's order.", "The formation energy is relative to ω-Zr (lower in r²SCAN than its usual form), ferromagnetic fcc Ni and diamond Si.", "Our list of phases has no other structure of this formula, so none was compared."], "structure": {"cell": {"a": 5.179, "b": 13.696, "c": 6.864}, "sites": [["Zr", "8f", 0, 0.1044, 0.4019], ["Ni", "4a", 0, 0, 0], ["Ni", "8e", 0.25, 0.2721, 0.25], ["Si", "8e", 0.25, 0.4381, 0.25], ["Si", "8f", 0, 0.1823, 0.0216]], "relaxed_in": "r²SCAN", "before_relaxation": {"source": "a calculated one from the Materials Project", "space_group": "Cmce", "cell": {"a": 5.177, "b": 13.693, "c": 6.864}, "sites": [["Zr", "8f", 0, 0.1047, 0.4021], ["Ni", "4a", 0, 0, 0], ["Ni", "8e", 0.25, 0.2724, 0.25], ["Si", "8e", 0.25, 0.4384, 0.25], ["Si", "8f", 0, 0.1826, 0.0219]]}}, "values": {"formation_energy_eV_per_atom": -0.807, "energy_above_hull_meV_per_atom": 9, "cohesive_energy_eV_per_atom": 5.7, "band_gap_eV": 0.0, "states_at_fermi_level_per_eV_per_atom": 0.35, "unenhanced_sommerfeld_coefficient_mJ_per_K2_per_mol_of_atoms": 0.81, "density_g_per_cm3": 6.42, "volume_Å3_per_atom": 13.52, "magnetic_order": "none", "dimensions_of_bonding": 3, "is_polar": false, "nearest_neighbours_Å": {"Ni–Si": 2.27, "Zr–Si": 2.78}, "neighbours": {"Zr": "8 Si at 2.78 to 3.03 Å, 7 Ni at 2.83 to 3.20 Å and 3 Zr (1 at 3.16 and 2 at 3.32 Å)", "Ni1": "6 Si (4 at 2.31 and 2 at 2.50 Å) and 6 Zr (4 at 3.03 and 2 at 3.11 Å) [icosahedron]", "Ni2": "5 Si (1 at 2.27, 2 at 2.35 and 2 at 2.38 Å), 2 Ni at 2.59 Å and 4 Zr (2 at 2.83 and 2 at 3.20 Å)", "Si1": "3 Ni (1 at 2.27 and 2 at 2.31 Å), 4 Si (2 at 2.59 and 2 at 2.81 Å) and 4 Zr (2 at 2.78 and 2 at 2.82 Å)", "Si2": "5 Ni (2 at 2.35, 2 at 2.38 and 1 at 2.50 Å), 2 Si at 2.81 Å and 4 Zr (1 at 2.82, 2 at 2.85 and 1 at 3.03 Å)"}, "lowest_mixture_of_other_formulas": [{"formula": "ZrNi2Si2", "space_group": "I4/mmm", "share_of_atoms": 0.556, "formation_energy_eV_per_atom": -0.844, "structure_is_from": "the Materials Project"}, {"formula": "ZrNi2Si3", "space_group": "I4/mmm", "share_of_atoms": 0.333, "formation_energy_eV_per_atom": -0.715, "structure_is_from": "Alexandria"}, {"formula": "ZrSi", "space_group": "Cmcm", "share_of_atoms": 0.111, "formation_energy_eV_per_atom": -0.98, "structure_is_from": "the Materials Project"}], "energy_above_that_mixture_meV_per_atom": 9}, "notes_on_the_results": {"notes": ["The relaxed crystal is itself among the listed phases, one from the Materials Project, and the Materials Project or the COD lists a sample in its space group.", "No lower state came from starting with parallel or opposed spins."]}, "run_times": {"relaxation_and_ground_state": ["r²SCAN single point, 2 runs (18 atoms): 17 s (144 k-points, light settings) and 24 s (48 k-points, spin-polarised) on 4 vCPUs (AMD EPYC).", "r²SCAN single point, 9 runs: from 9 s (18 atoms, 144 k-points, spin-polarised, light settings) to 50 s (36 atoms, 72 k-points, spin-polarised, light settings) on 16 vCPUs (AMD EPYC), summing to 2.5 min.", "r²SCAN relaxation (18 atoms, 160 k-points, 5 steps): 14 s on 16 vCPUs (AMD EPYC).", "r²SCAN single point with band energies (18 atoms, 192 k-points, bands at 190 k-points): 16 s on 16 vCPUs (AMD EPYC).", "Together these used 50 vCPU-minutes."]}}